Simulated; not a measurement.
{"material": "NbPt3", "space_group": "P2_1/m (11)", "method": "Plane-wave PAW DFT in our DFT code, on a perfect, fully ordered crystal, which may really be disordered, or stable only at another pressure or temperature. The main method, r²SCAN, relaxed it at 0 K within its space group, and searched its primitive cell for a lower electronic or magnetic state. Its Fermi surface is in r²SCAN, PBEsol, LAK (the meta-GGA of Lebeda, Aschebrock and Kümmel), HSE06 and r²SCAN with spin–orbit coupling, all from that structure and any moments, with no further search. Spin–orbit coupling is left out unless it's named. The interpolated bands were cut into sheets at a row of energies, for a thermal mean at 295 K, and Chambers's formula was summed over the electrons' semiclassical orbits on them, without magnetic breakdown. Except in any section on phonons, the scattering isn't calculated. Every state is assumed to have either the same mean free path λ or the same relaxation time, whose size then cancels from the weak-field Hall coefficient. In r²SCAN with spin–orbit coupling the sheets are the program's coarser ones, since the run with the usual ones failed. The Hall tensors for assumed scattering in r²SCAN with spin–orbit coupling, at 295 K, and any bands' parts of them, come instead from further runs, in which our own code summed the weak-field limit of Chambers's formula over the sheets' triangles, with no orbits. Those sheets were cut at the usual accuracy, though in r²SCAN with spin–orbit coupling without the program's optional refinement.", "definitions": "The Hall tensor R is that of E = (R B) × J, and is negative for electrons. Its mean is a third of its trace. The Hall density is 1/|eR|, from that mean, and counts the carriers only for a single round pocket. ρλ is the resistivity times an equal path, and its mean is that of the mean conductivity. The Hall mobility is the size of the mean R over the mean resistivity, so in an anisotropic metal it mixes directions. It's left out where the anisotropy is extreme, or puts it above the mobility for every choice of axes. The ballistic conductance is per area of the named plane. x lies along a, y in the plane of a and b, and z at right angles to both.", "tests": "Our tests, as shares of a Hall tensor's largest component (or of 0.5e-10 m³/C, if that is more), for assumed scattering: in the main method, finer meshes and sheets moved about 4,000 metals' tensors at 0 K by a median 0.3%, about one in 100 by over 10%, and the worst by 56%. Our own sum over the triangles stands in for the orbits where the usual sheets failed, where ρλ differs over tenfold between directions, or where the tensors at 0 and 295 K lie very far apart. In PBEsol, VASP with BoltzTraP2 repeated 131 cells of up to 8 atoms within a median 2.5% for equal paths and 5% for equal times, though a tenth were over about 20% off, and the worst 73%. The finer settings moved the mean transverse magnetoresistance at 100 T nm by a median 0.3% of itself and up to 20%, where it's over 0.001%. HSE06's k-mesh is twice as coarse as the others', and neither it nor the phonons' meshes were tested.", "lab_check": "Our Hall coefficients missed their lab check, which was fixed beforehand for equal paths. In 15 nonmagnetic compounds at room temperature, two of them silicides and none an aluminide, the main method's differed from the measured ones by a median 59%, with one sign wrong, and 5 of 14 elements' signs were wrong too. For equal times the compounds' differed by 57%, with no sign wrong. With the phonons' own scattering they differed by 39%, with no sign wrong, in the 14 that gave a value. Most of the measurements are of films or were read off figures, and three doubtful ones were left out. Other studies of three of our worst misses, which we looked for only afterwards, differ from those used by up to tenfold and lie nearer to ours, so these figures may overstate our errors up to twofold.", "series": ["The Nb–Pt system: Hall coefficients"], "doubts": ["Some of these results are doubtful; see the notes after them."], "with_the_phonons'_scattering": "Its phonons weren't calculated, so its stability is unchecked too.", "Hall_coefficient_at_295_K_for_assumed_scattering_1e-10_m3_C": {"r²SCAN": {"equal_mean_free_paths": {"xx": -0.693, "xz": 1.34, "yy": -5.36, "zx": 0.227, "zz": -5.75, "mean": -3.94}, "equal_relaxation_times": {"xx": 6.61, "xz": -1.49, "yy": -2.99, "zx": -2.24, "zz": 2.59, "mean": 2.07}}, "PBEsol": {"equal_mean_free_paths": {"xx": -1.13, "xz": 1.31, "yy": -6.8, "zx": 0.409, "zz": -5.28, "mean": -4.4}, "equal_relaxation_times": {"xx": 5.93, "xz": -1.39, "yy": -4.13, "zx": -2.27, "zz": 2.21, "mean": 1.34}}, "LAK": {"equal_mean_free_paths": {"xx": -0.372, "xz": 1.56, "yy": -4.98, "zx": 0.201, "zz": -6.17, "mean": -3.84}, "equal_relaxation_times": {"xx": 6.81, "xz": -1.5, "yy": -3.38, "zx": -2.22, "zz": 2.52, "mean": 1.99}}, "HSE06": {"equal_mean_free_paths": {"xx": 0.919, "xz": 2.46, "yy": -6.25, "zx": 0.255, "zz": -8.01, "mean": -4.45}, "equal_relaxation_times": {"xx": 8.42, "xz": -0.478, "yy": -5.35, "zx": -1.95, "zz": 1.74, "mean": 1.6}}, "r²SCAN with spin–orbit coupling": {"equal_mean_free_paths": {"xx": -0.85, "xz": 1.13, "yy": -7.4, "zx": 0.104, "zz": -5.31, "mean": -4.52}, "equal_relaxation_times": {"xx": 6.32, "xz": -0.699, "yy": -9.11, "zx": -1.98, "zz": 1.75, "mean": -0.346}}}, "its_mean_for_equal_paths": {"sign": "All 5 methods with a value have it negative, though they share that assumption.", "range_across_methods_1e-10_m3_C": 0.68, "as_percent_of_their_mean_size": 16.0, "equal_times_give_the_opposite_sign_in": ["r²SCAN", "PBEsol", "LAK", "HSE06"]}, "from_that_mean": {"r²SCAN with spin–orbit coupling": {"sign": "as of electrons", "Hall_density_1e22_per_cm3": 1.38, "Hall_density_per_atom": 0.216, "Hall_mobility_for_each_nm_of_path_cm2_V_s": 1.66}}, "by_band_in_r²SCAN_for_equal_paths": {"about": "The bands near the Fermi level, upwards in energy, but for those with next to no part. Two that a screw axis sticks together on a face of the zone count as one.", "bands": [{"percent_of_the_conductivity": 0.6, "part_of_the_mean_Hall_coefficient_1e-10_m3_C": 0.556}, {"percent_of_the_conductivity": 41.9, "part_of_the_mean_Hall_coefficient_1e-10_m3_C": 3.07}, {"percent_of_the_conductivity": 46.9, "part_of_the_mean_Hall_coefficient_1e-10_m3_C": -5.21}, {"percent_of_the_conductivity": 10.5, "part_of_the_mean_Hall_coefficient_1e-10_m3_C": -2.35}]}, "magnetoresistance": {"about": "The rise of the resistivity in a field, in % and to no finer than 0.001, for equal paths. It depends only on the field times the path. A mean is over fields and currents along x, y and z. These values have no lab check.", "transverse_mean": {"r²SCAN": {"100 T nm": 1.7, "1000 T nm": 54.0}, "PBEsol": {"100 T nm": 1.8, "1000 T nm": 56.0}, "LAK": {"100 T nm": 1.6, "1000 T nm": 53.0}, "HSE06": {"100 T nm": 1.6, "1000 T nm": 50.0}, "r²SCAN with spin–orbit coupling": {"100 T nm": 1.4, "1000 T nm": 49.0}}, "longitudinal_mean": {"r²SCAN": {"100 T nm": 0.78, "1000 T nm": 18.0}, "PBEsol": {"100 T nm": 0.86, "1000 T nm": 20.0}, "LAK": {"100 T nm": 0.7, "1000 T nm": 17.0}, "HSE06": {"100 T nm": 0.65, "1000 T nm": 17.0}, "r²SCAN with spin–orbit coupling": {"100 T nm": 0.63, "1000 T nm": 19.0}}, "in_r²SCAN_at_100_T_nm": {"field along x": {"current along x": 0.94, "current along y": 0.91, "current along z": 2.2}, "field along y": {"current along x": 1.4, "current along y": 0.23, "current along z": 1.9}, "field along z": {"current along x": 2.3, "current along y": 1.4, "current along z": 1.2}}}, "Fermi_surface": {"r²SCAN": {"rho_lambda_1e-16_ohm_m2": {"xx": 29.3, "xz": 6.19, "yy": 16.5, "zx": 6.19, "zz": 35.7, "mean": 24.0}, "mean_speed_1e5_m_s": 3.79, "ballistic_conductance_1e15_S_m2": {"(001)": 0.254, "(100)": 0.274, "(010)": 0.403, "(110)": 0.325, "(101)": 0.236, "(011)": 0.363, "(111)": 0.298}}, "PBEsol": {"rho_lambda_1e-16_ohm_m2": {"xx": 30.6, "xz": 6.35, "yy": 16.3, "zx": 6.35, "zz": 33.9, "mean": 23.8}, "mean_speed_1e5_m_s": 3.47, "ballistic_conductance_1e15_S_m2": {"(001)": 0.263, "(100)": 0.267, "(010)": 0.405, "(110)": 0.326, "(101)": 0.233, "(011)": 0.368, "(111)": 0.299}}, "LAK": {"rho_lambda_1e-16_ohm_m2": {"xx": 28.6, "xz": 6.44, "yy": 16.8, "zx": 6.44, "zz": 37.6, "mean": 24.3}, "mean_speed_1e5_m_s": 3.93, "ballistic_conductance_1e15_S_m2": {"(001)": 0.246, "(100)": 0.277, "(010)": 0.397, "(110)": 0.323, "(101)": 0.236, "(011)": 0.357, "(111)": 0.295}}, "HSE06": {"rho_lambda_1e-16_ohm_m2": {"xx": 29.3, "xz": 6.88, "yy": 18.9, "zx": 6.88, "zz": 41.6, "mean": 26.5}, "mean_speed_1e5_m_s": 4.64, "ballistic_conductance_1e15_S_m2": {"(001)": 0.224, "(100)": 0.263, "(010)": 0.357, "(110)": 0.299, "(101)": 0.222, "(011)": 0.321, "(111)": 0.272}}, "r²SCAN with spin–orbit coupling": {"rho_lambda_1e-16_ohm_m2": {"xx": 34.3, "xz": 7.76, "yy": 19.0, "zx": 7.76, "zz": 38.2, "mean": 27.2}, "mean_speed_1e5_m_s": 3.38, "ballistic_conductance_1e15_S_m2": {"(001)": 0.234, "(100)": 0.237, "(010)": 0.353, "(110)": 0.282, "(101)": 0.205, "(011)": 0.321, "(111)": 0.259}}}, "at_0_K": {"Hall_coefficient_1e-10_m3_C": {"r²SCAN": {"equal_mean_free_paths": {"xx": -2.95, "xz": 1.04, "yy": -6.49, "zx": 0.256, "zz": -6.57, "mean": -5.34}, "equal_relaxation_times": {"xx": 6.5, "xz": -1.52, "yy": -2.73, "zx": -2.26, "zz": 2.36, "mean": 2.05}}}, "largest_change_of_a_component_with_finer_meshes_and_sheets_in_r²SCAN": {"equal_mean_free_paths": {"1e-10_m3_C": 0.024, "percent_of_the_largest_component": 0.4}, "equal_relaxation_times": {"1e-10_m3_C": 0.025, "percent_of_the_largest_component": 0.4}}}, "copper_calculated_likewise": {"Hall_coefficient_at_295_K_1e-10_m3_C": {"with_the_phonons'_scattering": {"r²SCAN": -0.399, "PBEsol": -0.389, "RPBE": -0.477}, "equal_mean_free_paths": {"r²SCAN": -0.357, "PBEsol": -0.358, "LAK": -0.35, "HSE06": -0.375}, "equal_relaxation_times": {"r²SCAN": -0.452, "PBEsol": -0.453, "LAK": -0.444, "HSE06": -0.472}}, "transverse_magnetoresistance_at_100_T_nm_percent": {"r²SCAN": 0.027, "PBEsol": 0.027, "LAK": 0.027, "HSE06": 0.028}}, "structure_in_r²SCAN": {"conventional_cell": {"lengths_A": [4.8973, 5.5682, 9.3439], "angles_deg": [90.0, 100.66, 90.0]}, "primitive_vectors_A": [[4.8973, 0.0, 0.0], [0.0, 5.5682, 0.0], [-1.7281, 0.0, 9.1827]], "fractional_sites": [["Nb", 0.1203, 0.25, 0.3778], ["Nb", 0.8797, 0.75, 0.6222], ["Nb", 0.2869, 0.25, 0.8725], ["Nb", 0.7131, 0.75, 0.1275], ["Pt", 0.7076, 0.25, 0.1282], ["Pt", 0.2924, 0.75, 0.8718], ["Pt", 0.8916, 0.25, 0.6245], ["Pt", 0.1084, 0.75, 0.3755], ["Pt", 0.2084, 0.0015, 0.1226], ["Pt", 0.7916, 0.5015, 0.8774], ["Pt", 0.7916, 0.9985, 0.8774], ["Pt", 0.2084, 0.4985, 0.1226], ["Pt", 0.3808, 0.501, 0.6259], ["Pt", 0.6192, 0.001, 0.3741], ["Pt", 0.6192, 0.499, 0.3741], ["Pt", 0.3808, 0.999, 0.6259]]}, "notes_on_the_results": {"doubts": ["In HSE06 the program warned of a possible lower state, with a gap or unpaired spins, though true metals can get that warning too. None was searched for.", "The mean Hall coefficient's sign depends on the scattering: r²SCAN's for equal paths is the opposite of that for equal times, and so may be wrong.", "In r²SCAN its ρλ differs 2.4-fold between directions, so a polycrystal's Hall coefficient can lie far from this mean."]}, "run_times": ["r²SCAN relaxation of the crystal, with a search for lower electronic states, in our DFT code (16 atoms): 666 s on 32 vCPUs (AMD EPYC).", "r²SCAN Fermi sheets at 295 K, with their orbits in a magnetic field, in our DFT code (16 atoms): 459 s on 16 vCPUs (AMD EPYC).", "r²SCAN Fermi sheets at 0 K, with their orbits in a magnetic field, in our DFT code, 2 runs (16 atoms): 85 to 490 s each on 16 vCPUs (Intel Xeon).", "PBEsol Fermi sheets at 295 K, with their orbits in a magnetic field, in our DFT code (16 atoms): 292 s on 16 vCPUs (Intel Xeon).", "LAK Fermi sheets at 295 K, with their orbits in a magnetic field, in our DFT code (16 atoms): 237 s on 16 vCPUs (AMD EPYC 9R45).", "HSE06 Fermi sheets at 295 K, with their orbits in a magnetic field, in our DFT code (16 atoms): 988 s on 16 vCPUs (AMD EPYC 9755).", "r²SCAN with spin–orbit coupling Fermi sheets at 295 K, with their orbits in a magnetic field, in our DFT code, in which at least one calculation stopped for want of memory, 2 runs: 383 to 388 s each on 16 vCPUs (Intel Xeon).", "r²SCAN with spin–orbit coupling Fermi sheets at 295 K, with their orbits in a magnetic field, in our DFT code (16 atoms): 317 s on 32 vCPUs (AMD EPYC).", "r²SCAN with spin–orbit coupling Fermi sheets at 295 K, for the sum over their triangles, in our DFT code, in which at least one calculation stopped for want of memory: 722 s on 16 vCPUs (Intel Xeon).", "r²SCAN with spin–orbit coupling Fermi sheets at 295 K, for the sum over their triangles, in our DFT code (16 atoms): 229 s on 32 vCPUs (AMD EPYC)."]}